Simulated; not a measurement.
{"formula": "SrCaP2", "space_group": "P-62m", "property": "point defect", "of": {"defect": "S on P's site", "site": ["P", "4h", "1/3", "2/3", 0.3093]}, "method": {"name": "HSE06 supercell at one k-point, with the atoms held where r²SCAN+rVV10 left them after a search in PBEsol, and corrected for its size", "program": "VASP 6.6.1, with our DFT code for the band gap and the permittivities, and pydefect 0.10.1 for the correction", "known_error": "Twenty donors' levels were 0.13 eV from measured ones on average, but the eight deeper than 0.1 eV were 0.3 off and the worst 1.2; it binds localised holes less deeply than our study in r²SCAN, by up to 2 eV in the widest gaps."}, "notes": ["Charges from +1 to −1 were calculated, in a supercell of 48 atoms whose images lie 9.8 Å apart. There, at one mean-value k-point, away from Γ, VASP relaxed eleven defect structures with PBEsol, and then, with r²SCAN+rVV10, the best at each charge that the defect held. A relaxation stops, often at its first step in the second functional, once it is predicted to gain under 4 meV more in the first or 8 meV in the second, and that gain is counted. One that runs out of steps may have up to 50 meV left. The size correction (after Kumagai and Oba) uses a static permittivity of 9.7 to 14.4 by axis. Of two sites it is on the one that is lowest at a charge of +1, by 0.10 eV in PBEsol. Its other charges were started only there, and on another site its levels may differ.", "Only the nearest neighbours are listed, so longer bonds may be left out."], "caution": "Some of these results are doubtful; see the notes after them.", "structure": {"cell": {"a": 7.794, "c": 5.924}, "sites": [["Sr", "3f", 0.3618, 0, 0], ["Ca", "3g", 0.6927, 0, 0.5], ["P", "2e", 0, 0, 0.194], ["P", "4h", "1/3", "2/3", 0.3093]], "relaxed_in": "r²SCAN+rVV10", "starting_structure": "a calculated one, made by putting other elements into a structure from the Materials Project or the Crystallography Open Database and relaxing it with the learned potential PET-OMat"}, "values": {"host_band_gap_eV": 1.14, "stable_charges": [1, 0, -1], "transition_levels": [{"charges": "+1/0", "above_valence_band_eV": 0.29, "below_conduction_band_eV": 0.84}, {"charges": "0/-1", "above_valence_band_eV": 0.36, "below_conduction_band_eV": 0.77}]}, "ground_state": {"method": "r²SCAN+rVV10", "program": "our DFT code", "energy_above_hull_meV_per_atom": 0, "magnetic_order": "none"}, "notes_on_the_results": {"notes": ["VASP then ran HSE06 on four of the defect's structures and on the perfect cell, with the atoms held. Those are the states that were stable in r²SCAN or might become so, and the hybrid hasn't tested any other charge. The valence-band top is the perfect cell's highest level, moved by r²SCAN's step from its k-point to the true top, and the gap of 1.1 eV is HSE06's by our DFT code.", "As the Fermi level rises through the gap, the defect's charge goes from +1 to 0, then −1. (+1/0) lies 0.29 eV above the valence-band top and 0.84 eV below the conduction-band bottom. (0/−1) lies 0.36 eV above the valence-band top and 0.77 eV below the conduction-band bottom.", "Counting from the valence-band top, the study from r²SCAN+rVV10's energies, in the same gap, has (+1/0) unsettled at 0.14 eV; (0/−1) at 0.35 eV. That study's energy at a charge of 0 isn't plain r²SCAN's, whose self-interaction tends to spread a carrier. The trapped hole's energy is taken from its orbital, as calculated in the same structure without that carrier.", "At a charge of +1, it has 1 P at 2.19 Å, where P had 1 P at 2.26 Å. At a charge of 0, with one unpaired electron and 74% of the atoms' spin on one P and one S, it has 1 P at 2.61 Å, 3 Ca at 2.96 Å and 3 Sr at 3.00 Å, where P had 1 P at 2.26 Å, 3 Ca at 2.93 Å and 3 Sr at 3.10 Å. At a charge of −1, it has 3 Sr at 2.90 Å, 3 Ca at 2.92 Å and 2 P at 3.08 to 3.23 Å, where P had 1 P at 2.26 Å, 3 Ca at 2.93 Å and 3 Sr at 3.10 Å, and lies 0.4 Å off the site.", "With self-interaction taken out, the study in r²SCAN traps a hole 0.35 eV from the valence-band top, at a charge of 0. Methods can differ by half an eV or more on such a carrier, even on one structure.", "The charge 0 is stable by only 0.04 eV, which is within this method's error, so it may not be stable at all.", "The remaining notes are on the crystal's structure and ground state.", "At its size, the gap in r²SCAN+rVV10 is typically 20 to 40% too narrow, by our tests, and can be under half the real one."]}, "run_times": {"this_property": ["Our DFT code, r²SCAN single point, 2 runs (12 atoms): 8 s (36 k-points) and 18 s (175 k-points) on 4 vCPUs (AMD EPYC).", "Our DFT code, r²SCAN single point with band energies (12 atoms, 96 k-points, bands at 65 k-points): 12 s on 16 vCPUs (AMD EPYC).", "Our DFT code, r²SCAN single point with band energies, 2 runs (12 atoms, 96 k-points): 12 s (bands at 6 k-points) and 19 s (bands at 22 k-points) on 4 vCPUs (AMD EPYC).", "Our DFT code, HSE06 single point with band energies (12 atoms, 80 k-points, bands at 6 k-points): 1.9 min on 16 vCPUs (Intel Xeon).", "Our DFT code, r²SCAN single point with band energies (12 atoms, 80 k-points, bands at 4 k-points): 12 s on 4 vCPUs (Intel Xeon).", "Our DFT code, r²SCAN DFPT Γ-point phonons, permittivity and Born charges with their ground state (12 atoms, 96 k-points, further k-points of its own for the field's response): 1.7 min on 16 vCPUs (Intel Xeon).", "pydefect, finite-size charge corrections, 26 runs: 2 to 3 s each on 4 vCPUs (AMD EPYC), summing to 62 s.", "Its runs, timed or not, include those on the perfect crystal, and the semilocal search for the defect's structures."]}}